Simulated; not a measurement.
{"formula": "SrCa2(TeO3)3", "space_group": "P2_1", "property": "orbital make-up of the electronic states", "method": {"name": "r²SCAN, with Löwdin's projections of the states", "program": "our DFT code", "known_error": "In our tests on 61 crystals, our DFT code and VASP agreed within 0.05 eV on a centre and 1 point on a share nine times in ten, but another choice of orbitals often changes a share by 10 to 60% of itself, and typically moves a centre by 0.1 eV, or by 0.3 for an early metal's d and 0.7 for a metal's p."}, "notes": ["Our DFT code projects the states on free atoms' orbitals, made orthogonal by Löwdin's method, and our own script averages over energy, so counts and shares are approximate.", "A shell's centre is the mean energy of the middle 80% of its filled states, over all its element's atoms, and its marks are the means around their 10% and 90% points. Its count includes its share of the bonds, so a formally empty shell has one too.", "What a shell has below the lowest energy that is counted, as in the 2s bands of N, O and F, is left out, so its count can be short.", "Energies are from the valence-band top, and states are counted down to −12 eV, or −17 for Te 5s. A shell may have gaps between its marks, so its centre is a mean and needn't be a level. Weight in a distant band can pull a mark far out, and the centre too.", "The shares of the highest filled and the lowest empty state are means over any states that are degenerate with them. Those within 0.3 eV can differ, since a flatter band nearby can outweigh that state.", "The rest of the states lies in shells that aren't named, such as most elements' outer s, or in no orbital, as between the atoms. Most metals' empty p shells aren't projected on, so their neighbours' counts and shares take in part of that weight.", "The empty d shells of Sr and Ca are projected on for the shares, and not for the counts.", "The d shells of Sr and Ca are wide enough to take in part of the neighbours' states, so their weight in the filled states can be too high.", "These states are calculated without spin–orbit coupling, which would split Te 5p.", "The remaining notes are on the crystal's structure and ground state.", "The gap in r²SCAN is typically 20 to 30% too narrow, by our tests."], "values": {"filled_shells": {"Te 5s": {"electrons_per_atom": 1.3, "centre_eV": -7.88, "lower_mark_eV": -9.1, "upper_mark_eV": -0.9}, "Te 5p": {"electrons_per_atom": 2.0, "centre_eV": -3.74, "lower_mark_eV": -4.9, "upper_mark_eV": -1.2}, "O 2p": {"electrons_per_atom": 5.1, "centre_eV": -1.96, "lower_mark_eV": -4.6, "upper_mark_eV": -0.5}}, "shares_within_0.3_eV_of_the_valence_band_top_percent": {"O 2p": 78, "Te 5p": 9, "Te 5s": 8, "Ca 3d": 1, "Sr 4d": 1, "the rest": 3}, "shares_within_0.3_eV_of_the_conduction_band_bottom_percent": {"Te 5p": 51, "O 2p": 25, "Ca 3d": 2, "Sr 4d": 2, "Te 5s": 1, "the rest": 20}, "shares_of_the_highest_filled_state_percent": {"O 2p": 77, "Te 5p": 9, "Te 5s": 9, "Ca 3d": 1, "the rest": 3}, "shares_of_the_lowest_empty_state_percent": {"Te 5p": 55, "O 2p": 23, "Ca 3d": 3, "the rest": 19}}, "structure": {"cell": {"a": 8.726, "b": 5.718, "c": 11.349, "beta": 109.95}, "sites": [["Sr", "2a", 0.0057, 0, 0.1392], ["Ca", "2a", 0.0205, 0.9427, 0.6155], ["Ca", "2a", 0.302, 0.9937, 0.9482], ["Te", "2a", 0.2585, 0.4967, 0.1712], ["Te", "2a", 0.3072, 0.9174, 0.4798], ["Te", "2a", 0.3325, 0.4389, 0.7534], ["O", "2a", 0.0773, 0.4323, 0.2172], ["O", "2a", 0.1598, 0.1483, 0.4845], ["O", "2a", 0.1629, 0.2394, 0.7538], ["O", "2a", 0.1714, 0.7312, 0.0522], ["O", "2a", 0.1819, 0.6822, 0.5158], ["O", "2a", 0.2038, 0.2553, 0.0514], ["O", "2a", 0.2358, 0.7094, 0.7911], ["O", "2a", 0.2655, 0.8826, 0.3095], ["O", "2a", 0.4633, 0.3389, 0.9137]], "relaxed_in": "r²SCAN", "starting_structure": "a calculated one from the Materials Project"}, "ground_state": {"method": "r²SCAN", "program": "our DFT code", "energy_above_hull_meV_per_atom": 6, "magnetic_order": "none"}, "run_times": {"this_property": ["Our DFT code, r²SCAN single point with density of states, 2 runs (30 atoms, 45 k-points, 420-point k-mesh for the density of states): 3.3 to 3.6 min each on 16 vCPUs (AMD EPYC).", "Of these, the runs added for the analysis of the shells (methods run: r²SCAN) used 53 vCPU-minutes.", "Of these, the runs added for the analysis of the band edges (methods run: r²SCAN) used 58 vCPU-minutes.", "A calculation may also rest on runs that weren't added for it."]}}